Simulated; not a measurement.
{"formula": "Ca3TeO6", "space_group": "P2_1/c", "property": "point defect", "of": {"defect": "Ca on Te's site"}, "method": {"name": "r²SCAN supercell at one k-point, searched from several starting structures in PBEsol, corrected for its size, and set against HSE06's band edges", "program": "VASP 6.6.1, with our DFT code for the band edges and the permittivity, and pydefect 0.10.1 for the correction", "known_error": "This sort of defect wasn't checked systematically, but donors' levels deeper than 0.1 eV were 0.4 eV from measured ones on average, and anion vacancies' 0.6 eV; formation energies were 0.5 eV off for Schottky and Frenkel pairs, nearly all in halides, and a like calculation of neutral oxygen vacancies was 0.8 eV off."}, "notes": ["Charges from +4 to −4 were calculated, in a supercell of 80 atoms whose images lie 11.1 Å apart. There, at one mean-value k-point, away from Γ, VASP relaxed 40 defect structures with PBEsol, and then, with r²SCAN, the best at each charge that the defect held. A relaxation stops, often at its first step in the second functional, once it is predicted to gain under 4 meV more in the first or 8 meV in the second, and that gain is counted. One that runs out of steps may have up to 50 meV left. The size correction (after Kumagai and Oba) uses a static permittivity of 11.5 to 17.8 by axis.", "Each charge's spin was chosen at a k-point that splits degenerate levels, and in PBEsol unless another came close there, so a higher one may be the true one. Only the nearest neighbours are listed, so longer bonds may be left out.", "The remaining notes are on the crystal's structure and ground state.", "The gap in r²SCAN is typically 20 to 30% too narrow, by our tests."], "caution": "Some of these results are doubtful; see the notes after them.", "structure": {"cell": {"a": 5.566, "b": 5.812, "c": 9.742, "beta": 124.55}, "sites": [["Ca", "2a", 0, 0, 0], ["Ca", "4e", 0.2288, 0.0549, 0.745], ["Te", "2d", 0.5, 0, 0.5], ["O", "4e", 0.1689, 0.1784, 0.4505], ["O", "4e", 0.26, 0.7258, 0.43], ["O", "4e", 0.3885, 0.0542, 0.2752]], "relaxed_in": "r²SCAN", "starting_structure": "a calculated one from the Materials Project"}, "values": {"stable_charges": null, "transition_levels": null, "formation_energy_with_fermi_level_at_valence_band_top_eV": null, "formation_energy_with_fermi_level_in_mid_gap_eV": null}, "ground_state": {"method": "r²SCAN", "program": "our DFT code", "energy_above_hull_meV_per_atom": 0, "magnetic_order": "none"}, "notes_on_the_results": {"notes": ["The band edges are HSE06's, by our DFT code, 5.5 eV apart. Aligned by the mean electrostatic potential, HSE06's valence-band top lies 0.82 eV below r²SCAN's, and its conduction-band bottom 0.32 eV above r²SCAN's, whose gap is 4.31 eV with the supercell's settings. These values leave out spin–orbit coupling, which hardly changes the ground state's gap. Unless it is said below, a deep level stays put while those edges move, so its depth changes by that edge's shift.", "The defect's levels aren't settled, since at a charge of +4 a run didn't finish or didn't settle.", "The study goes on without counting those runs of the defect, so none of the numbers below is settled. As the Fermi level rises through the gap, the defect's charge goes from +3 to +2, then +1, then −1, then −3, then −4. (+3/+2) lies 0.70 eV above the valence-band top and 4.76 eV below the conduction-band bottom. (+2/+1) lies 1.41 eV above the valence-band top and 4.05 eV below the conduction-band bottom. (+1/−1) lies 1.64 eV above the valence-band top and 3.82 eV below the conduction-band bottom. It takes more than one electron at once (negative U), and there the charge 0 lies 0.45 eV higher. (−1/−3) isn't settled: it comes out 2.30 eV above the valence-band top and 3.15 eV below the conduction-band bottom, but would move towards the trapped hole's level by as much as that one is too deep, divided by its change of charge. The crossing (−1/−4) doesn't depend on that, and lies 2.62 eV above the valence-band top. (−3/−4) lies 3.25 eV above the valence-band top and 2.20 eV below the conduction-band bottom: its hole traps itself on a single O (one with 4 Ca neighbours). That comes from the closed shell's own orbital, counted from the band edge, which avoids the self-interaction that spreads such a carrier. This level moves with that edge, so HSE06's shift is no part of its depth.", "At a charge of −4, it has 6 O at 2.21 to 2.25 Å, where Te had 6 O at 1.93 Å. At a charge of −1, with one unpaired electron and 75% of the atoms' spin on two O, it has 6 O at 2.16 to 2.29 Å, where Te had 6 O at 1.93 Å, and one O atom has moved 1.1 Å off its site, and two O have formed a bond of 1.49 Å. At a charge of +1, with one unpaired electron and 82% of the atoms' spin on three O, it has 6 O at 2.19 to 2.52 Å, where Te had 6 O at 1.93 Å, and 2 O atoms have moved 1.0 to 1.2 Å away from the defect's site, and two O have formed a bond of 1.50 Å. At a charge of +2, with two unpaired electrons and 91% of the atoms' spin on four O, it has 6 O at 2.19 to 2.44 Å, where Te had 6 O at 1.93 Å, and lies 0.4 Å off the site, and 2 O atoms have moved 1.1 to 1.2 Å away from the defect's site, and two O have formed a bond of 1.50 Å. At a charge of +3, with three unpaired electrons and 84% of the atoms' spin on four O, it has 6 O at 2.14 to 2.51 Å, where Te had 6 O at 1.93 Å, and lies 0.3 Å off the site, and 2 O atoms have moved 1.0 to 1.2 Å away from the defect's site, and two O have formed a bond of 1.49 Å. At a charge of −3 the defect has the trapped hole. 76% of its orbital is on one O. The O's 4 bonds to Ca, of 2.11 to 2.24 Å, lengthen by 0.11 Å.", "Formation energy, not settled: 5.54 eV with the Fermi level in mid-gap (3.74 eV at the valence-band top and −4.84 eV at the conduction-band bottom), under the conditions of growth that favour the defect most, with chemical potentials, counted from the elements at 0 K, of −5.34 eV for Ca and −3.56 eV for Te, in equilibrium with O₂ gas at 1000 K and 1 bar and solid CaO from the Materials Project. Under the conditions that favour it least, it costs 3.06 eV more. Where the energy is below zero, the defect would form until it had moved the Fermi level.", "At a charge of −1 the defect can capture an electron from the conduction-band bottom, which frees 3.02 eV. Its luminescence isn't settled, since its levels aren't, so these numbers are only for information. The atoms then move, by 2.6 amu^½ Å in mass-weighted distance, and give 0.90 eV to phonons, so the emission peaks at 2.12 eV. Of that relaxation, 0.37 eV is the correction for the cell's size, mostly for the ions' polarisation beyond it. The motion and its forces are only those within the cell. By the forces that set off that motion, the phonons' mean energy is 54 meV, and so the Huang–Rhys factor is 17. That makes the band 0.52 eV wide at half its height in the cold, and 0.59 eV at 300 K. The two states' parabolas cross 1.3 eV up, which is the classical barrier to capture without light. Any error in HSE06's gap passes into these energies. This capture is at the level (−1/−2), 2.43 eV above the valence-band top and 3.02 eV below the conduction-band bottom. That isn't among the levels above, since the state at a charge of −2 misses being stable by 0.13 eV where it comes nearest. In that state, it has 6 O at 2.16 to 2.31 Å, where Te had 6 O at 1.93 Å, and one O atom has moved 1.1 Å off its site, and two O have formed a bond of 1.48 Å.", "At a charge of +4 at least one starting structure didn't settle, or rearranged the whole cell, and is left out. The spin isn't settled, since with three unpaired electrons the charge of +1 lies only about 0.12 eV higher than with one.", "These further numbers aren't settled. A state at a charge of +4 isn't counted, since this method can't put a further, loosely held hole on the same footing as the trapped first one. If it is counted, then by r²SCAN's own states, at +4, +3, +2, +1, 0, −1, −2, −3 and −4, without the trapped one, (+4/+3) lies 0.41 eV above the valence-band top.", "Another form of this crystal is 2 meV per atom lower, so this one may be unstable to a distortion that this supercell can't hold."]}, "run_times": {"this_property": ["Our DFT code, r²SCAN single point (20 atoms, 36 k-points): 16 s on 4 vCPUs (AMD EPYC).", "Our DFT code, HSE06 single point with band energies (20 atoms, 24 k-points, bands at 5 k-points): 96 s on 16 vCPUs (AMD EPYC).", "Our DFT code, r²SCAN single point with band energies (20 atoms, 72 k-points, bands at 4 k-points): 18 s on 4 vCPUs (AMD EPYC).", "Our DFT code, r²SCAN DFPT Γ-point phonons, permittivity and Born charges with their ground state (20 atoms, 36 k-points, further k-points of its own for the field's response): 42 s on 16 vCPUs (AMD EPYC).", "pydefect, finite-size charge corrections, 53 runs: 2 to 4 s each on 4 vCPUs, summing to 2.1 min.", "Its runs, timed or not, include those on the perfect crystal, and any on an element, but not those behind its hull of competing phases."]}}